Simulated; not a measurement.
{"formula": "Ca2Pd3CuGe4", "space_group": "P-4m2", "property": "relaxed structure and formation energy", "method": {"name": "r²SCAN", "program": "dft", "known_error": "On alloys and other crystals with few anions or none in our tests, it missed measured formation enthalpies by 0.05 eV per atom and volumes by 1.5% on average. Its competing phases and elements may have used any of our builds. Put on one zero, their energies agreed within 0.13 meV per atom in nine of ten, but about one magnetic run in fifty ended in another state."}, "notes": ["A learned potential took the relaxation's first steps, and DFT finished it. No distortion of lower symmetry was looked for, except any that an order of spins or orbitals brings, so the crystal may be unstable against one.", "The hull is built from a list of measured and predicted phases of these elements, in the same method. Most of those were relaxed by a learned potential and then loosely by DFT, which in a few left the potential's cell as it was.", "In our tests the cohesive energies of 22 transition metals missed by 0.4 eV per atom on average, and a compound carries its elements' errors in proportion.", "The states at the Fermi level are averaged over about 0.1 eV.", "A label such as Pd1 counts that element's sites, in the structure's order.", "The formation energy is relative to fcc Ca, fcc Pd (ferromagnetic in r²SCAN, unlike the real metal; the moments lower that metal by about 10 meV per Pd atom), fcc Cu and diamond Ge.", "Our list of phases has no other structure of this formula, so none was compared."], "structure": {"cell": {"a": 4.25, "c": 10.242}, "sites": [["Ca", "2g", 0, 0.5, 0.2471], ["Pd", "1a", 0, 0, 0], ["Pd", "2g", 0, 0.5, 0.6329], ["Cu", "1b", 0.5, 0.5, 0], ["Ge", "1c", 0.5, 0.5, 0.5], ["Ge", "1d", 0, 0, 0.5], ["Ge", "2g", 0, 0.5, 0.8745]], "relaxed_in": "r²SCAN", "before_relaxation": {"source": "a calculated one from the Alexandria database", "space_group": "P-4m2", "cell": {"a": 4.27, "c": 10.455}, "sites": [["Ca", "2g", 0, 0.5, 0.2469], ["Pd", "1a", 0, 0, 0], ["Pd", "2g", 0, 0.5, 0.6354], ["Cu", "1b", 0.5, 0.5, 0], ["Ge", "1c", 0.5, 0.5, 0.5], ["Ge", "1d", 0, 0, 0.5], ["Ge", "2g", 0, 0.5, 0.8742]]}}, "values": {"formation_energy_eV_per_atom": -0.601, "energy_above_hull_meV_per_atom": 49, "cohesive_energy_eV_per_atom": 4.19, "band_gap_eV": 0.0, "states_at_fermi_level_per_eV_per_atom": 0.44, "unenhanced_sommerfeld_coefficient_mJ_per_K2_per_mol_of_atoms": 1.04, "density_g_per_cm3": 6.76, "volume_Å3_per_atom": 18.5, "magnetic_order": "none", "dimensions_of_bonding": 3, "is_polar": false, "nearest_neighbours_Å": {"Pd–Ge": 2.47, "Cu–Ge": 2.48, "Ca–Pd": 3.25}, "neighbours": {"Ca": "6 Pd (4 at 3.25 and 2 at 3.30 Å), 8 Ge (4 at 3.25 and 4 at 3.35 Å) and 2 Cu at 3.30 Å [1 more Ge at 3.82 Å]", "Pd1": "4 Ge at 2.48 Å, 4 Cu at 3.01 Å and 4 Ca at 3.30 Å", "Pd2": "5 Ge (1 at 2.47 and 4 at 2.52 Å) and 4 Ca at 3.25 Å", "Cu": "4 Ge at 2.48 Å, 4 Pd at 3.01 Å and 4 Ca at 3.30 Å", "Ge1 and Ge2": "4 Pd at 2.52 Å, 4 Ge at 3.01 Å and 4 Ca at 3.35 Å [distorted cuboctahedron]", "Ge3": "3 Pd (1 at 2.47 and 2 at 2.48 Å), 2 Cu at 2.48 Å and 4 Ca at 3.25 Å [1 more Ca at 3.82 Å]"}, "lowest_mixture_of_other_formulas": [{"formula": "CaPd2Ge2", "space_group": "I4/mmm", "share_of_atoms": 0.75, "formation_energy_eV_per_atom": -0.729, "structure_is_from": "the Materials Project"}, {"formula": "CaCu2Ge2", "space_group": "I4/mmm", "share_of_atoms": 0.25, "formation_energy_eV_per_atom": -0.414, "structure_is_from": "the Materials Project"}], "energy_above_that_mixture_meV_per_atom": 49}, "notes_on_the_results": {"notes": ["No lower state came from starting with parallel or opposed spins."]}, "run_times": {"relaxation_and_ground_state": ["The learned potential PET-MAD, first guess at the structure, which DFT may not use (10 atoms): 11 s on 4 vCPUs (AMD EPYC).", "r²SCAN single point, 9 runs (10 atoms): from 10 s (196 k-points, light settings) to 35 s (192 k-points, spin-polarised, light settings) on 4 vCPUs (AMD EPYC), summing to 3.0 min.", "r²SCAN single point, 3 runs (20 atoms, spin-polarised, light settings): from 19 s (98 k-points) to 34 s (96 k-points) on 16 vCPUs (AMD EPYC), summing to 77 s.", "r²SCAN relaxation (10 atoms, 196 k-points, 5 steps): 23 s on 4 vCPUs (AMD EPYC).", "r²SCAN relaxation (10 atoms, 486 k-points, 5 steps): 17 s on 16 vCPUs (AMD EPYC).", "r²SCAN single point with band energies (10 atoms, 256 k-points, bands at 126 k-points): 17 s on 16 vCPUs (AMD EPYC).", "Together these used 44 vCPU-minutes."]}}